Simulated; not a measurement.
{"formula": "Zr4CuP", "space_group": "P4/mcc", "property": "surface energy and work function", "of": {"face": "(0 0 1)", "terminations": ["4 Zr, with CuP at 1.34 Å beneath it as cut", "CuP, with 4 Zr at 1.34 Å beneath it as cut"]}, "method": {"name": "r²SCAN on a slab", "program": "dft", "known_error": "In our r²SCAN tests, work functions were 0.2 eV too low on average and up to 0.7 (37 faces of 16 crystals), and five elements' mean surface energies within 21% of measurement; compounds' are untested."}, "notes": ["The surface stress is rough: in our test on one face of a metal, it went from 0.8 to 1.9 N/m with the mesh and the thickness.", "The slab's two sides differ, so its energy and stress are their means, and any pair of numbers is in the order of the terminations.", "The slab is bare and stoichiometric. A learned potential (PET-OMat) chose its cut and starting positions, from which r²SCAN relaxed it, with its middle held. A reconstruction may have been missed, and no other thickness was tried."], "values": {"mean_surface_energy_J_per_m2": 1.8, "work_function_eV": [3.94, 4.32], "mean_tensile_surface_stress_averaged_over_directions_N_per_m": 0.8, "outer_atoms_move_out_from_slab_middle_A": [{"Zr": -0.17}, {"Cu": -0.04, "P": -0.37}]}, "structure": {"cell": {"a": 6.499, "c": 5.355}, "sites": [["Zr", "8m", 0.1599, 0.3465, 0], ["Cu", "2a", 0, 0, 0.25], ["P", "2c", 0.5, 0.5, 0.25]], "relaxed_in": "r²SCAN", "starting_structure": "a calculated one from the Materials Project", "slab": {"atoms": 24, "thickness_A": 10.7, "surface_cell": {"a": 6.5, "b": 6.5, "gamma": 90.0}}}, "ground_state": {"method": "r²SCAN", "program": "dft", "energy_above_hull_meV_per_atom": 65, "magnetic_order": "none"}, "notes_on_the_results": {"notes": ["The cut breaks 28.4 Zr–Zr (3.18 to 3.39 Å), 9.5 Zr–Cu (2.82 Å), 9.5 Zr–P (2.77 Å), 2.4 Cu–Cu (2.68 Å) and 2.4 P–P (2.68 Å) bonds per nm², for the two new faces together.", "Another cut of this face gives 1.76 J/m²."]}, "run_times": {"this_property": ["The learned potential PET-OMat, first guess at the structure, which DFT may not use (12 atoms): 7 s on 4 vCPUs (Intel Xeon).", "The learned potential PET-OMat, screening and relaxations of candidate slabs, 4 runs (at most 112 atoms): from 37 s (1 face) to 3.1 min (13 faces) on 16 vCPUs, summing to 5.5 min.", "r²SCAN relaxation in a fixed cell, 5 runs (cell with vacuum): from 29 s (24 atoms, 36 k-points, 5 steps) to 92 s (36 atoms, 30 k-points, 6 steps) on 16 vCPUs (AMD EPYC), summing to 4.7 min.", "r²SCAN single point, 6 runs: from 22 s (24 atoms, 99 k-points, cell with vacuum) to 86 s (48 atoms, 36 k-points, cell with vacuum) on 16 vCPUs (AMD EPYC), summing to 5.0 min.", "r²SCAN single point, 4 runs: from 25 s (12 atoms, 1,053 k-points) to 89 s (24 atoms, 468 k-points) on 4 vCPUs, summing to 3.4 min.", "Together these used 4.3 vCPU-hours.", "These runs were for 5 cuts of its faces together."]}}